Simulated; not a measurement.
{"fragment": "Ti(CH3C(CH2)CH3)Cl3", "formula": "TiC4H8Cl3", "face": "Al₃Ti(110)", "about": "Part of a network of reactions for the thermal atomic layer deposition of Al3Ti on itself. The slab was cut from the crystal at rev-vdW-DF2's lattice (a = 3.833, c = 8.610 Å), and is 8.1 Å thick, with its lowest 57% of atoms held and Al outermost. In rev-vdW-DF2 it had the lowest surface energy of 23 endings of 9 low-index faces that aren't polar, each in its smallest cell, at chemical potentials midway between those of the film's equilibria with its two neighbouring solids. In rev-vdW-DF2's tests of this slab with Cl, CO and an adatom, a finer k-mesh than the energies' moved an energy of adsorption by up to 0.03 eV (1.9%), a wider cell (where the site was the same) by 0.007 eV (0.5%), and more held layers by 0.07 eV (4.5%), where the percentages are of those energies' mean size.", "method": "Plane-wave PAW DFT. rev-vdW-DF2 made the structures and vibrations, from starts that learned potentials proposed, and r²SCAN+rVV10, optB88-vdW and RPBE are single points on those structures. optB88-vdW is close kin to rev-vdW-DF2, so their agreement shows little, and RPBE has no dispersion, so it binds large fragments too weakly. A star marks what is adsorbed. Each fragment is alone in its cell on a clean face, where a film that grows is crowded and rough. Energies are electronic, with no zero-point energy unless they say so. The slab is Al66Ti18, with its lowest 48 atoms held, in a cell of 1.40 nm² by 27.5 Å, with a dipole correction. Its k-mesh is 2×2 shifted for structures and 3×3 shifted for energies, which are extrapolated from a Gaussian smearing of 0.2 eV. Each energy had a search for lower electronic states. rev-vdW-DF2's also tested for a magnet, and the other methods have spin only where it found one. Free molecules and solids were relaxed in rev-vdW-DF2 too, in cells and meshes of their own, and each method has one cutoff for them and the slab. Atoms count as bonded within 1.22 times the sum of their covalent radii plus 0.1 Å, and hollows of different stacking aren't told apart. Wavenumbers are with the slab held still, so by the reduced mass the stretch of a bond to one of its atoms is too low, by up to about half where that atom is much the lighter.", "search": "The learned potential PET-MAD relaxed 112 starts, which were made by docking it at random sites. It then tried 96 changes to the lowest. Another learned potential relaxed 144 more starts. DFT relaxed 6 of the proposed structures. Its state came from none of those searches' starts, but from a second search or a saddle's descent.", "known_errors": ["Against 9 binding energies of H, O and small molecules on Ru, Rh and Ir, derived from measurements, the mean absolute error was 0.33 eV (29% of the mean size) in rev-vdW-DF2, 0.49 (43%) in r²SCAN+rVV10, 0.33 (29%) in optB88-vdW and 0.29 (25%) in RPBE. In rev-vdW-DF2, all of them were too strong. RPBE's error is mostly that of NH₃ and two alkanes, which it binds too weakly or not at all. In rev-vdW-DF2, 7 differences between them of over 0.2 eV (0.61 on average) were 25% off, and 100% had the right sign. So rev-vdW-DF2 missed our pass mark (0.2 eV and 25%, with differences under 50% off and 85% right in sign). Trends between faces are barely tested. No measured case had a halogen, a precursor or a large ligand, or was on Mo or a compound.", "In all 26 whole reactions that were checked against tabulated enthalpies (of metal halides, carbonyls and RuO₄), all four methods put the way from the gaseous precursor to the film too far uphill, by a mean 1.6 to 1.9 eV a molecule (47% to 57% of the mean size). Their spread doesn't show this error, and how it's shared among the steps is unknown.", "A random 75 early fragments were searched again, about three times as hard and from another seed. In rev-vdW-DF2 that found a state over 0.1 eV lower (3% of a mean formation energy) in 6 of them, by at most 0.8 eV. The larger ones among them had had about 50 to 65 starts on PET-MAD, where later ones have 112."], "first_starts_that_became_something_else_on_PET-MAD": {"Ti(CH3C(CH2)CH3)Cl2* + Cl*": 7, "TiCl3* + CH3C(CH2)CH3*": 1}, "formation_energy_eV": {"reaction": "Ti(solid) + 4 CH4(g) + 3 HCl(g) → Ti(CH3C(CH2)CH3)Cl3* + 5.5 H2(g)", "rev-vdW-DF2": -2.73, "r²SCAN+rVV10": -2.69, "optB88-vdW": -3.03, "RPBE": -0.29, "range": "2.74 eV, 125% of their mean size (0.34 eV without RPBE)", "signs": "agree"}, "in_rev-vdW-DF2": {"bonded": "Ti to 4 Al and 1 Ti; C to 1 Al (×2); Cl to 1 Al (×3)", "bonds_to_the_slab_Å": {"Ti1–Al(s)": [2.74, 2.96, 2.98, 3.06], "Ti1–Ti(s)": [2.74], "C2–Al(s)": [2.12], "C5–Al(s)": [2.09], "Cl14–Al(s)": [2.35], "Cl15–Al(s)": [2.33], "Cl16–Al(s)": [2.36]}, "own_bonds_Å": {"Ti1–C2": 2.42, "C2–C5": 1.55, "C5–C6": 1.53, "C5–C10": 1.53, "Ti1–Cl14": 2.44, "Ti1–Cl15": 2.5, "Ti1–Cl16": 2.42}, "bader_charge_e": -2.35, "bader_charges_e": {"Ti1": 1.21, "C2": -0.69, "C5": -0.51, "C6": 0.01, "C10": 0.02, "Cl14": -0.76, "Cl15": -0.77, "Cl16": -0.75}, "work_function_eV": {"clean": 4.3, "with_it": 4.46}, "d_band_centre_of_the_bonded_atoms_when_clean_eV": 1.23, "largest_move_of_a_slab_atom_Å": 0.17, "poses_and_their_eV_above_it_on_the_structures_mesh": [["Ti to 4 Al and 1 Ti; C to 1 Al (×2); Cl to 1 Al (×3)", 0.0], ["Ti to 4 Al and 1 Ti; C to 1 Al; Cl to 1 Al (×3)", 0.29], ["Ti to 4 Al and 1 Ti; C to 1 Al (×2); Cl to 1 Al (×3)", 0.38], ["Ti to 4 Al and 1 Ti; Cl to 1 Al (×3)", 0.47], ["Ti to 3 Al and 1 Ti; C to 1 Al; Cl to 1 Al (×3)", 0.62]], "structure_Å": "Ti1 0.00 0.00 1.49; C2 1.60 -1.71 2.11; H3 1.31 -0.99 2.91; H4 1.11 -2.65 2.44; C5 3.14 -1.90 2.11; C6 3.49 -3.22 2.81; H7 3.17 -3.18 3.88; H8 2.98 -4.08 2.35; H9 4.57 -3.42 2.79; C10 3.87 -0.75 2.80; H11 4.95 -0.96 2.88; H12 3.76 0.21 2.28; H13 3.48 -0.61 3.83; Cl14 -1.53 -1.68 2.37; Cl15 -1.71 1.61 2.35; Cl16 1.50 1.72 2.31; Ti(s) -0.18 0.13 -1.24; Al(s) -1.60 -2.03 0.04; Al(s) 1.22 2.29 0.03; Al(s) 1.18 -2.01 0.05; Al(s) -1.57 2.24 0.11; Al(s) 3.90 -2.01 0.17"}, "run_times": ["a search for a fragment's poses with the learned potential PET-MAD (100 atoms): 608 s on 16 vCPUs (AMD EPYC).", "relaxations with a learned potential, and not DFT (100 atoms): 38 s on one shared H100.", "rev-vdW-DF2 relaxation of a slab, 7 runs (84 to 100 atoms): 22 to 791 s each on 16 vCPUs (AMD EPYC, Intel Xeon).", "rev-vdW-DF2 single point on a slab, with a search for lower electronic states, 3 runs (84 to 100 atoms): 15 to 461 s each on 16 vCPUs (AMD EPYC, Intel Xeon).", "r²SCAN+rVV10 single point on a slab, with a search for lower electronic states, 2 runs (84 to 100 atoms): 85 to 203 s each on 16 vCPUs (AMD EPYC, Intel Xeon).", "optB88-vdW single point on a slab, with a search for lower electronic states, 2 runs (84 to 100 atoms): 29 to 91 s each on 16 vCPUs (AMD EPYC, Intel Xeon).", "RPBE single point on a slab, with a search for lower electronic states, 2 runs (84 to 100 atoms): 21 to 50 s each on 16 vCPUs (AMD EPYC, Intel Xeon).", "rev-vdW-DF2 force constants of an adsorbate by finite differences in the DFT code, 3 runs (100 atoms): 441 to 767 s each on 16 vCPUs (AMD EPYC, Intel Xeon)."]}